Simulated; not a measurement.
{"material": "Ta₂C on diamond(001)", "family": "contacts to diamond", "design": {"semiconductor": "diamond", "face": "(001)", "contact": "Ta2C", "termination": null}, "name": "Ta₂C on diamond(001)", "semiconductor": "diamond", "semiconductor_face": "(001)", "contact": "Ta2C", "contact_structure": "relaxed from COD 8101059", "contact_space_group": "P-3m1", "spin": "none, so any magnetic order is left out", "terminating_element": null, "segregated_element": null, "method": "Periodic cells of alternating semiconductor and contact, each with two interfaces and its own orientation of the contact, which takes the strain. The learned potential PET-MAD chose each cell's endings and arrangement. Our DFT code then relaxed all but the semiconductor's middle in r²SCAN (PAW, 480 eV). A barrier joins r²SCAN's Fermi level to the bulk's HSE06 band edges through the electrostatic potential in that middle, with spin–orbit coupling in the valence edge. It and the interface energy are means of the cell's two interfaces. The interface energy is against the bulk semiconductor and the strained contact, whose strain energy is the learned potential's, at the chemical potentials given, which are in the middle of any range that is left free, and against the pure element for any added atoms. That with no reservoir has each cell at the potentials that favour it least, of those that the two crystals allow. A relaxation has settled once its forces are under 0.12 eV/Å and the next step promises under 0.03 eV, or once they are under 0.35 eV/Å and two steps have gained under 0.03 eV.", "check_against_measurements": {"summary": "This method failed its comparison with measurements on such contacts. Against published hole barriers of 38 contacts on bare or terminated diamond, it was 0.62 eV off (root mean square), and 0.31 eV too high on average. The difference between two contacts or terminations was 0.66 eV off, which ties with the 0.67 eV of predicting none. Compounds and interface energies are unchecked. That comparison came before terminated faces were made to keep their order, and a rerun of most of those cases was no better. The calculated gap is 5.30 eV, against a measured 5.47 (as quoted by Baumann and Nemanich, Journal of Applied Physics 83, 2072, 1998). So these values are this method's, and aren't known to be a real contact's.", "properties": {}}, "notes": ["every interface is clean and at 0 K; the search lets the outer 3 to 4 Å of each crystal mix, which for a reactive metal can take up most or all of the contact, as that may be only 11 Å thick", "the search is short and can miss the lowest arrangement, and the barriers have no image lowering or band bending", "the k-mesh is shifted to leave out the zone's centre, so states at a band's very edge aren't sampled; a negative barrier means that the Fermi level lies in the band, and its size is rough", "VASP supplied the band edges' small steps from the k-mesh to the true extrema, and the spin–orbit shift"], "electron_barrier_eV": 3.73, "hole_barrier_eV": 1.57, "hse06_band_gap_eV": 5.3, "interface_energy_J_per_m2": 4.56, "interface_energy_with_no_reservoir_J_per_m2": 4.56, "values_are": "means over the cells", "cells_without_a_result": 0, "barrier_standard_error_eV": 0.1, "barrier_standard_error_is": "from the 0.14 eV by which such a contact's cells usually scatter", "chemical_potentials_against_the_elements_eV": {"C": 0.0, "Ta": -1.1}, "cells": [{"contact_face": "(0001)", "contact_strains_percent": [-2.9, -6.5], "area_angstrom2": 38.0, "formula": "C147Ta30", "electron_barrier_eV": 3.7, "hole_barrier_eV": 1.59, "interface_energy_J_per_m2": 3.91, "k_mesh": [6, 4, 1], "largest_force_eV_per_angstrom": 0.309, "relaxation_settled": true, "thickest_mixed_layer_angstrom": 0.0, "contact_atoms": 45, "contact_atoms_over_3.6_angstrom_from_the_semiconductors": 25, "structure_from_the_learned_potential": {"lattice_angstrom": [[-5.035, 0.0, 0.0], [-2.518, -7.553, 0.0], [-0.418, -3.527, 35.0]], "species": ["Ta", "Ta", "Ta", "Ta", "Ta", "C", "C", "C", "C", "C", "Ta", "Ta", "Ta", "Ta", "Ta", "C", "C", "C", "C", "C", "C", "C", "C", "C", "C", "C", "C", "C", "C", "C", "C", "C", "C", "C", "C", "C", "C", "C", "C", "C", "C", "C", "C", "C", "C", "C", "C", "C", "C", "C", "C", "C", "C", "C", "C", "C", "C", "C", "C", "C", "C", "C", "C", "C", "C", "C", "C", "C", "C", "C", "C", "C", "C", "C", "C", "C", "C", "C", "C", "C", "C", "C", "C", "C", "C", "C", "C", "C", "C", "C", "C", "C", "C", "C", "C", "C", "C", "C", "C", "C", "C", "C", "C", "C", "C", "C", "C", "C", "C", "C", "C", "C", "C", "C", "C", "C", "C", "C", "C", "C", "C", "C", "C", "C", "C", "C", "C", "C", "C", "C", "C", "C", "C", "C", "C", "C", "C", "C", "C", "C", "C", "C", "C", "C", "C", "C", "C", "Ta", "Ta", "Ta", "Ta", "Ta", "C", "C", "C", "C", "C", "Ta", "Ta", "Ta", "Ta", "Ta", "Ta", "Ta", "Ta", "Ta", "Ta", "C", "C", "C", "C", "C", "Ta", "Ta", "Ta", "Ta", "Ta"], "cartesian_positions_angstrom": [[-2.036, -1.759, -14.183], [-4.554, -3.282, -14.186], [-4.561, -6.298, -14.143], [-2.054, -4.793, -14.119], [-4.571, -0.25, -14.116], [-2.88, -3.281, -12.86], [-5.397, -1.761, -12.857], [-5.346, -4.784, -12.819], [-2.829, -0.257, -12.813], [-2.889, -6.298, -12.812], [-3.646, -1.751, -11.618], [-1.129, -3.295, -11.624], [-6.192, -6.296, -11.548], [-1.112, -0.256, -11.369], [-3.633, -4.782, -11.372], [-2.566, -6.295, -9.869], [-4.949, -6.294, -9.86], [-2.524, -3.335, -9.702], [-5.039, -1.701, -9.699], [-2.514, -1.681, -9.678], [-5.03, -3.353, -9.68], [-6.291, -6.294, -9.011], [-3.766, -6.296, -8.968], [-1.26, -1.35, -8.875], [-3.778, -3.685, -8.871], [-3.776, -1.354, -8.864], [-1.257, -3.684, -8.865], [-3.771, -0.028, -8.078], [-6.299, -5.014, -8.076], [-1.249, -0.026, -8.042], [-3.77, -5.013, -8.042], [-3.778, -2.515, -7.884], [-1.256, -2.522, -7.887], [-5.022, -0.01, -7.15], [-2.513, -5.029, -7.15], [-2.515, -0.001, -7.157], [-5.037, -5.025, -7.157], [-2.517, -2.515, -7.042], [-5.036, -2.522, -7.039], [-5.034, -6.29, -6.263], [-2.516, -6.298, -6.262], [-2.513, -3.784, -6.21], [-2.515, -1.24, -6.213], [-5.039, -3.792, -6.205], [-5.031, -1.248, -6.203], [-3.777, -6.287, -5.357], [-6.294, -6.296, -5.362], [-3.774, -3.78, -5.328], [-3.771, -1.237, -5.33], [-1.258, -3.793, -5.324], [-1.258, -1.242, -5.324], [-3.777, -5.031, -4.449], [-3.777, -7.542, -4.452], [-3.778, 0.007, -4.448], [-3.777, -2.508, -4.447], [-1.258, -2.52, -4.449], [-6.295, -5.044, -4.445], [-5.036, -5.036, -3.561], [-5.036, -2.518, -3.561], [-2.518, -5.036, -3.561], [-2.518, -2.518, -3.561], [-2.518, 0.0, -3.561], [0.0, 0.0, -3.561], [-5.036, -3.777, -2.67], [-5.036, -1.259, -2.67], [-2.518, -3.777, -2.67], [-2.518, -1.259, -2.67], [-5.036, -6.294, -2.67], [-2.518, -6.294, -2.67], [-3.777, -6.294, -1.78], [-3.777, -3.777, -1.78], [-6.294, -6.294, -1.78], [-6.294, -3.777, -1.78], [-1.259, -1.259, -1.78], [-3.777, -1.259, -1.78], [-3.777, -5.036, -0.89], [-3.777, -2.518, -0.89], [-6.294, -5.036, -0.89], [-1.259, -2.518, -0.89], [-1.259, 0.0, -0.89], [-3.777, 0.0, -0.89], [-2.518, -7.553, 0.0], [-2.518, -5.036, 0.0], [-5.036, -7.553, 0.0], [-5.036, -5.036, 0.0], [-5.036, -2.518, 0.0], [-2.518, -2.518, 0.0], [-2.518, -6.294, 0.89], [-2.518, -3.777, 0.89], [-5.036, -6.294, 0.89], [-5.036, -3.777, 0.89], [-5.036, -1.259, 0.89], [-2.518, -1.259, 0.89], [-3.777, -1.259, 1.78], [-6.294, -6.294, 1.78], [-1.259, -1.259, 1.78], [-3.777, -6.294, 1.78], [-3.777, -3.777, 1.78], [-1.259, -3.777, 1.78], [-6.294, -7.553, 2.67], [-6.294, -5.036, 2.67], [-3.777, -7.553, 2.67], [-3.777, -5.036, 2.67], [-3.777, -2.518, 2.67], [-1.259, -2.518, 2.67], [-2.518, -2.518, 3.561], [-5.036, -7.553, 3.561], [-5.036, -2.518, 3.561], [-2.518, -7.553, 3.561], [-2.518, -5.036, 3.561], [-5.036, -5.036, 3.561], [-2.523, -1.271, 4.437], [-2.516, -6.28, 4.438], [-5.025, -6.283, 4.438], [-5.037, -1.27, 4.441], [-2.514, -3.779, 4.468], [-5.036, -3.777, 4.469], [-6.288, -6.281, 5.315], [-3.779, -1.273, 5.323], [-1.263, -1.278, 5.324], [-3.772, -6.279, 5.325], [-1.257, -3.777, 5.375], [-3.776, -3.778, 5.372], [-6.29, -7.552, 6.155], [-1.254, -0.001, 6.158], [-1.257, -2.516, 6.271], [-6.294, -5.045, 6.269], [-3.774, -2.512, 6.266], [-3.773, -5.04, 6.271], [-5.03, -0.003, 6.998], [-5.033, -7.546, 6.995], [-2.517, -2.496, 7.158], [-2.519, -5.055, 7.16], [-5.032, -5.058, 7.188], [-5.032, -2.502, 7.176], [-5.033, -6.387, 7.975], [-5.034, -1.173, 7.974], [-2.507, -6.387, 7.984], [-2.506, -1.162, 7.979], [-2.523, -3.777, 8.083], [-5.03, -3.773, 8.125], [-6.292, -6.722, 8.79], [-1.26, -0.834, 8.794], [-3.767, -6.736, 8.805], [-3.762, -0.819, 8.808], [-1.338, -3.78, 8.973], [-3.72, -3.778, 8.982], [-2.653, -5.291, 10.484], [-2.653, -2.266, 10.483], [-5.126, -3.782, 10.663], [-5.15, -6.785, 10.734], [-5.15, -0.781, 10.737], [-5.974, -5.296, 11.927], [-3.396, -3.783, 11.927], [-0.939, -2.269, 11.93], [-3.406, -6.801, 11.972], [-3.406, -0.764, 11.972], [-4.233, -5.289, 13.232], [-4.232, -2.28, 13.232], [-1.724, -3.785, 13.254], [-6.768, -6.799, 13.296], [-1.733, -0.769, 13.297], [-2.53, -5.291, 15.754], [-5.044, -3.782, 15.735], [-2.53, -2.275, 15.755], [-5.041, -0.766, 15.744], [-5.042, -6.8, 15.747], [-3.353, -6.804, 17.056], [-5.869, -5.293, 17.057], [-3.358, -3.782, 17.059], [-0.829, -2.274, 17.055], [-3.354, -0.762, 17.057], [-4.182, -5.29, 18.37], [-1.658, -3.782, 18.36], [-4.18, -2.274, 18.379], [-1.658, -0.766, 18.359], [-6.699, -6.809, 18.367]]}, "structure_relaxed_in_r2scan": {"lattice_angstrom": [[-5.035, 0.0, 0.0], [-2.518, -7.553, 0.0], [-0.313, -3.533, 34.928]], "species": ["Ta", "Ta", "Ta", "Ta", "Ta", "C", "C", "C", "C", "C", "Ta", "Ta", "Ta", "Ta", "Ta", "C", "C", "C", "C", "C", "C", "C", "C", "C", "C", "C", "C", "C", "C", "C", "C", "C", "C", "C", "C", "C", "C", "C", "C", "C", "C", "C", "C", "C", "C", "C", "C", "C", "C", "C", "C", "C", "C", "C", "C", "C", "C", "C", "C", "C", "C", "C", "C", "C", "C", "C", "C", "C", "C", "C", "C", "C", "C", "C", "C", "C", "C", "C", "C", "C", "C", "C", "C", "C", "C", "C", "C", "C", "C", "C", "C", "C", "C", "C", "C", "C", "C", "C", "C", "C", "C", "C", "C", "C", "C", "C", "C", "C", "C", "C", "C", "C", "C", "C", "C", "C", "C", "C", "C", "C", "C", "C", "C", "C", "C", "C", "C", "C", "C", "C", "C", "C", "C", "C", "C", "C", "C", "C", "C", "C", "C", "C", "C", "C", "C", "C", "C", "Ta", "Ta", "Ta", "Ta", "Ta", "C", "C", "C", "C", "C", "Ta", "Ta", "Ta", "Ta", "Ta", "Ta", "Ta", "Ta", "Ta", "Ta", "C", "C", "C", "C", "C", "Ta", "Ta", "Ta", "Ta", "Ta"], "cartesian_positions_angstrom": [[-2.084, -1.757, -14.168], [-4.597, -3.269, -14.164], [-4.62, -6.291, -14.123], [-2.099, -4.793, -14.11], [-4.621, -0.238, -14.12], [-2.932, -3.272, -12.852], [-5.449, -1.754, -12.854], [-5.389, -4.771, -12.805], [-2.868, -0.26, -12.811], [-2.939, -6.292, -12.803], [-3.724, -1.737, -11.632], [-1.206, -3.284, -11.632], [-6.21, -6.301, -11.556], [-1.118, -0.227, -11.391], [-3.653, -4.804, -11.39], [-2.58, -6.295, -9.878], [-4.962, -6.294, -9.874], [-2.52, -3.346, -9.709], [-5.04, -1.694, -9.71], [-2.505, -1.702, -9.702], [-5.026, -3.344, -9.703], [-6.297, -6.293, -9.03], [-3.775, -6.295, -8.96], [-1.259, -1.361, -8.874], [-3.778, -3.682, -8.876], [-3.776, -1.354, -8.879], [-1.258, -3.692, -8.878], [-3.775, -0.023, -8.091], [-6.295, -5.018, -8.083], [-1.261, -0.031, -8.056], [-3.778, -5.009, -8.052], [-3.777, -2.516, -7.894], [-1.26, -2.529, -7.895], [-5.036, -0.013, -7.166], [-2.52, -5.035, -7.159], [-2.519, -0.011, -7.164], [-5.036, -5.034, -7.159], [-2.518, -2.516, -7.047], [-5.038, -2.514, -7.048], [-5.039, -6.3, -6.266], [-2.515, -6.303, -6.266], [-2.517, -3.792, -6.218], [-2.521, -1.245, -6.21], [-5.039, -3.791, -6.219], [-5.033, -1.245, -6.209], [-3.777, -6.29, -5.363], [-6.295, -6.292, -5.361], [-3.779, -3.792, -5.337], [-3.777, -1.245, -5.325], [-1.26, -3.793, -5.335], [-1.26, -1.246, -5.327], [-3.777, -5.037, -4.452], [-3.776, -7.546, -4.453], [-3.777, 0.008, -4.45], [-3.777, -2.522, -4.449], [-1.259, -2.523, -4.449], [-6.294, -5.04, -4.45], [-5.036, -5.036, -3.561], [-5.036, -2.518, -3.561], [-2.518, -5.036, -3.561], [-2.518, -2.518, -3.561], [-2.518, 0.0, -3.561], [0.0, 0.0, -3.561], [-5.036, -3.777, -2.67], [-5.036, -1.259, -2.67], [-2.518, -3.777, -2.67], [-2.518, -1.259, -2.67], [-5.036, -6.294, -2.67], [-2.518, -6.294, -2.67], [-3.777, -6.294, -1.78], [-3.777, -3.777, -1.78], [-6.294, -6.294, -1.78], [-6.294, -3.777, -1.78], [-1.259, -1.259, -1.78], [-3.777, -1.259, -1.78], [-3.777, -5.036, -0.89], [-3.777, -2.518, -0.89], [-6.294, -5.036, -0.89], [-1.259, -2.518, -0.89], [-1.259, 0.0, -0.89], [-3.777, 0.0, -0.89], [-2.518, -7.553, 0.0], [-2.518, -5.036, 0.0], [-5.036, -7.553, 0.0], [-5.036, -5.036, 0.0], [-5.036, -2.518, 0.0], [-2.518, -2.518, 0.0], [-2.518, -6.294, 0.89], [-2.518, -3.777, 0.89], [-5.036, -6.294, 0.89], [-5.036, -3.777, 0.89], [-5.036, -1.259, 0.89], [-2.518, -1.259, 0.89], [-3.777, -1.259, 1.78], [-6.294, -6.294, 1.78], [-1.259, -1.259, 1.78], [-3.777, -6.294, 1.78], [-3.777, -3.777, 1.78], [-1.259, -3.777, 1.78], [-6.294, -7.553, 2.67], [-6.294, -5.036, 2.67], [-3.777, -7.553, 2.67], [-3.777, -5.036, 2.67], [-3.777, -2.518, 2.67], [-1.259, -2.518, 2.67], [-2.518, -2.518, 3.561], [-5.036, -7.553, 3.561], [-5.036, -2.518, 3.561], [-2.518, -7.553, 3.561], [-2.518, -5.036, 3.561], [-5.036, -5.036, 3.561], [-2.518, -1.272, 4.442], [-2.517, -6.281, 4.443], [-5.032, -6.282, 4.44], [-5.036, -1.27, 4.439], [-2.518, -3.777, 4.472], [-5.038, -3.777, 4.473], [-6.289, -6.28, 5.322], [-3.781, -1.273, 5.322], [-1.256, -1.276, 5.323], [-3.779, -6.284, 5.326], [-1.259, -3.773, 5.38], [-3.779, -3.771, 5.378], [-6.294, -7.554, 6.156], [-1.256, -0.004, 6.159], [-1.255, -2.508, 6.278], [-6.292, -5.043, 6.27], [-3.777, -2.506, 6.275], [-3.777, -5.042, 6.268], [-5.034, -0.004, 7.006], [-5.036, -7.548, 7.001], [-2.517, -2.491, 7.165], [-2.518, -5.059, 7.159], [-5.035, -5.059, 7.196], [-5.034, -2.498, 7.205], [-5.035, -6.387, 7.987], [-5.035, -1.166, 7.991], [-2.514, -6.388, 7.985], [-2.514, -1.16, 7.984], [-2.518, -3.777, 8.073], [-5.031, -3.782, 8.14], [-6.302, -6.729, 8.812], [-1.27, -0.819, 8.813], [-3.771, -6.727, 8.818], [-3.77, -0.827, 8.821], [-1.33, -3.778, 8.984], [-3.714, -3.777, 8.989], [-2.643, -5.27, 10.501], [-2.66, -2.292, 10.502], [-5.121, -3.772, 10.667], [-5.091, -6.79, 10.742], [-5.091, -0.783, 10.743], [-5.943, -5.302, 11.916], [-3.358, -3.781, 11.914], [-0.911, -2.26, 11.922], [-3.365, -6.801, 11.963], [-3.365, -0.766, 11.966], [-4.198, -5.281, 13.22], [-4.193, -2.282, 13.23], [-1.677, -3.783, 13.234], [-6.735, -6.804, 13.274], [-1.695, -0.763, 13.279], [-2.485, -5.289, 15.725], [-4.999, -3.783, 15.718], [-2.481, -2.274, 15.727], [-4.992, -0.765, 15.723], [-4.994, -6.798, 15.72], [-3.306, -6.803, 17.019], [-5.827, -5.293, 17.018], [-3.308, -3.78, 17.021], [-0.786, -2.273, 17.018], [-3.302, -0.76, 17.02], [-4.138, -5.288, 18.316], [-1.613, -3.779, 18.312], [-4.13, -2.27, 18.321], [-1.609, -0.764, 18.313], [-6.653, -6.808, 18.319]]}}, {"contact_face": "(10-10)", "contact_strains_percent": [0.6, -4.4], "area_angstrom2": 44.4, "formula": "C151Ta30", "electron_barrier_eV": 3.76, "hole_barrier_eV": 1.54, "interface_energy_J_per_m2": 5.21, "rough_electron_barriers_at_the_semiconductors_upper_and_lower_faces_from_the_field_in_its_middle_eV": [3.87, 3.64], "k_mesh": [6, 4, 1], "largest_force_eV_per_angstrom": 0.258, "relaxation_settled": true, "thickest_mixed_layer_angstrom": 0.0, "contact_atoms": 42, "contact_atoms_over_3.6_angstrom_from_the_semiconductors": 24, "structure_from_the_learned_potential": {"lattice_angstrom": [[2.518, 5.035, 0.0], [-7.553, 2.518, 0.0], [-0.948, -2.596, 31.126]], "species": ["Ta", "Ta", "Ta", "C", "C", "C", "Ta", "Ta", "Ta", "Ta", "Ta", "Ta", "C", "C", "C", "C", "C", "C", "C", "C", "C", "C", "C", "C", "C", "C", "C", "C", "C", "C", "C", "C", "C", "C", "C", "C", "C", "C", "C", "C", "C", "C", "C", "C", "C", "C", "C", "C", "C", "C", "C", "C", "C", "C", "C", "C", "C", "C", "C", "C", "C", "C", "C", "C", "C", "C", "C", "C", "C", "C", "C", "C", "C", "C", "C", "C", "C", "C", "C", "C", "C", "C", "C", "C", "C", "C", "C", "C", "C", "C", "C", "C", "C", "C", "C", "C", "C", "C", "C", "C", "C", "C", "C", "C", "C", "C", "C", "C", "C", "C", "C", "C", "C", "C", "C", "C", "C", "C", "C", "C", "C", "C", "C", "C", "C", "C", "C", "C", "C", "C", "C", "C", "C", "C", "C", "C", "C", "C", "C", "C", "C", "C", "C", "C", "C", "C", "C", "C", "C", "C", "C", "Ta", "Ta", "Ta", "Ta", "Ta", "Ta", "C", "C", "C", "Ta", "Ta", "Ta", "Ta", "Ta", "Ta", "C", "C", "C", "Ta", "Ta", "Ta", "Ta", "Ta", "Ta", "C", "C", "C", "Ta", "Ta", "Ta"], "cartesian_positions_angstrom": [[-5.42, 6.363, -12.944], [-2.088, 1.336, -12.919], [-3.77, 3.82, -12.854], [-0.143, 0.78, -12.041], [-3.506, 5.774, -12.014], [-1.835, 3.252, -11.973], [-5.919, 2.65, -11.038], [-1.664, 5.174, -11.011], [-0.084, 2.609, -10.754], [1.198, 5.06, -10.471], [-4.662, 5.163, -10.333], [-2.927, 2.61, -10.2], [-1.412, 3.789, -8.995], [-1.297, 1.359, -8.943], [1.357, 3.688, -8.932], [-3.329, 6.3, -8.848], [-1.725, 6.294, -8.838], [-5.839, 3.785, -8.817], [-4.194, 3.783, -8.732], [1.265, 5.044, -8.097], [-1.34, 5.01, -8.079], [-1.276, 2.55, -8.083], [-6.241, 5.045, -8.016], [-6.197, 2.521, -8.026], [-3.859, 2.51, -7.972], [-3.792, 5.042, -7.963], [-0.026, 5.035, -7.195], [-7.524, 2.532, -7.188], [0.004, 2.518, -7.158], [-2.54, 2.514, -7.121], [-2.534, 4.981, -7.092], [-5.031, 5.088, -7.063], [-5.047, 2.506, -7.022], [-0.002, 3.779, -6.278], [-2.52, 1.244, -6.264], [-0.006, 1.266, -6.267], [-5.032, 6.323, -6.231], [-2.54, 3.759, -6.218], [-2.523, 6.273, -6.195], [-5.035, 3.786, -6.188], [-1.264, 1.256, -5.359], [1.253, 3.802, -5.357], [-1.262, 3.767, -5.361], [-6.304, 3.789, -5.334], [-1.258, 6.278, -5.342], [-3.78, 6.3, -5.33], [-3.784, 3.776, -5.312], [-1.257, 2.52, -4.463], [1.251, 2.533, -4.454], [1.255, 5.043, -4.457], [-1.252, 5.026, -4.456], [-3.775, 2.509, -4.443], [-6.294, 2.517, -4.445], [-3.773, 5.044, -4.438], [0.0, 0.0, -3.561], [0.0, 2.518, -3.561], [-5.036, 2.518, -3.561], [-5.036, 5.036, -3.561], [0.0, 5.036, -3.561], [-2.518, 2.518, -3.561], [-2.518, 5.036, -3.561], [0.0, 1.259, -2.67], [0.0, 3.777, -2.67], [-5.036, 3.777, -2.67], [-5.036, 6.294, -2.67], [-2.518, 1.259, -2.67], [-2.518, 3.777, -2.67], [-2.518, 6.294, -2.67], [-3.777, 6.294, -1.78], [-6.294, 3.777, -1.78], [-3.777, 1.259, -1.78], [-3.777, 3.777, -1.78], [1.259, 3.777, -1.78], [-1.259, 1.259, -1.78], [-1.259, 3.777, -1.78], [-6.294, 2.518, -0.89], [1.259, 2.518, -0.89], [-3.777, 2.518, -0.89], [-3.777, 5.036, -0.89], [1.259, 5.036, -0.89], [-1.259, 2.518, -0.89], [-1.259, 5.036, -0.89], [-2.518, 5.036, 0.0], [-5.036, 2.518, 0.0], [0.0, 5.036, 0.0], [-2.518, 2.518, 0.0], [-5.036, 5.036, 0.0], [0.0, 0.0, 0.0], [0.0, 2.518, 0.0], [-2.518, 6.294, 0.89], [-5.036, 3.777, 0.89], [-2.518, 1.259, 0.89], [-2.518, 3.777, 0.89], [-5.036, 6.294, 0.89], [0.0, 1.259, 0.89], [0.0, 3.777, 0.89], [-1.259, 3.777, 1.78], [-3.777, 1.259, 1.78], [1.259, 3.777, 1.78], [-1.259, 1.259, 1.78], [-3.777, 3.777, 1.78], [-3.777, 6.294, 1.78], [-6.294, 3.777, 1.78], [-1.259, 5.036, 2.67], [-3.777, 2.518, 2.67], [1.259, 5.036, 2.67], [-1.259, 2.518, 2.67], [-3.777, 5.036, 2.67], [-6.294, 2.518, 2.67], [1.259, 2.518, 2.67], [0.0, 2.518, 3.561], [0.0, 5.036, 3.561], [-5.036, 5.036, 3.561], [0.0, 0.0, 3.561], [-2.518, 2.518, 3.561], [-2.518, 5.036, 3.561], [-5.036, 2.518, 3.561], [-5.037, 6.29, 4.432], [0.006, 1.266, 4.452], [-0.005, 3.787, 4.456], [-5.035, 3.771, 4.448], [-2.53, 6.286, 4.448], [-2.515, 3.767, 4.457], [-2.515, 1.267, 4.456], [-3.797, 6.267, 5.316], [1.273, 3.805, 5.32], [-3.78, 3.758, 5.343], [-6.289, 3.773, 5.325], [-1.251, 1.274, 5.344], [-1.257, 3.783, 5.37], [-1.266, 6.297, 5.355], [-6.32, 2.442, 6.202], [-3.802, 5.014, 6.204], [1.276, 2.584, 6.204], [1.276, 5.063, 6.213], [-1.263, 5.045, 6.238], [-1.228, 2.524, 6.27], [-3.807, 2.508, 6.272], [-5.062, 4.945, 7.065], [0.022, 0.087, 7.068], [0.018, 5.026, 7.15], [-2.553, 5.048, 7.146], [-5.116, 2.451, 7.153], [0.079, 2.574, 7.164], [-2.518, 2.524, 7.161], [-5.491, 3.743, 7.888], [0.461, 1.271, 7.899], [-2.622, 3.859, 7.99], [-2.428, 1.198, 7.997], [-2.637, 6.265, 8.06], [0.121, 3.79, 8.066], [1.648, 5.009, 9.162], [-4.219, 5.012, 9.171], [-2.461, 2.557, 9.516], [-1.221, 5.044, 9.705], [-5.467, 2.436, 9.981], [0.368, 2.469, 10.01], [-5.333, 4.383, 10.95], [0.542, 4.38, 10.959], [-3.7, 1.814, 11.027], [-5.081, 6.334, 11.822], [-3.453, 3.808, 11.895], [-1.735, 1.247, 11.902], [-6.38, 3.722, 12.757], [-0.516, 3.714, 12.72], [-2.191, 6.223, 12.77], [-0.306, 5.639, 13.703], [-4.499, 3.13, 13.704], [1.376, 3.144, 13.668], [1.603, 5.083, 14.574], [-2.594, 2.557, 14.593], [-4.275, 5.088, 14.573], [0.336, 2.484, 15.498], [-1.34, 4.992, 15.523], [-5.534, 2.474, 15.519], [-3.631, 1.896, 16.424], [-5.308, 4.434, 16.387], [0.563, 4.43, 16.402], [-1.743, 1.321, 17.374], [-3.422, 3.838, 17.328], [-5.105, 6.373, 17.333]]}, "structure_relaxed_in_r2scan": {"lattice_angstrom": [[2.518, 5.035, 0.0], [-7.553, 2.518, 0.0], [-0.842, -2.592, 31.155]], "species": ["Ta", "Ta", "Ta", "C", "C", "C", "Ta", "Ta", "Ta", "Ta", "Ta", "Ta", "C", "C", "C", "C", "C", "C", "C", "C", "C", "C", "C", "C", "C", "C", "C", "C", "C", "C", "C", "C", "C", "C", "C", "C", "C", "C", "C", "C", "C", "C", "C", "C", "C", "C", "C", "C", "C", "C", "C", "C", "C", "C", "C", "C", "C", "C", "C", "C", "C", "C", "C", "C", "C", "C", "C", "C", "C", "C", "C", "C", "C", "C", "C", "C", "C", "C", "C", "C", "C", "C", "C", "C", "C", "C", "C", "C", "C", "C", "C", "C", "C", "C", "C", "C", "C", "C", "C", "C", "C", "C", "C", "C", "C", "C", "C", "C", "C", "C", "C", "C", "C", "C", "C", "C", "C", "C", "C", "C", "C", "C", "C", "C", "C", "C", "C", "C", "C", "C", "C", "C", "C", "C", "C", "C", "C", "C", "C", "C", "C", "C", "C", "C", "C", "C", "C", "C", "C", "C", "C", "Ta", "Ta", "Ta", "Ta", "Ta", "Ta", "C", "C", "C", "Ta", "Ta", "Ta", "Ta", "Ta", "Ta", "C", "C", "C", "Ta", "Ta", "Ta", "Ta", "Ta", "Ta", "C", "C", "C", "Ta", "Ta", "Ta"], "cartesian_positions_angstrom": [[-5.486, 6.384, -12.938], [-2.14, 1.374, -12.917], [-3.827, 3.844, -12.861], [-0.199, 0.82, -12.078], [-3.562, 5.817, -12.03], [-1.883, 3.314, -12.003], [-5.954, 2.734, -11.126], [-1.682, 5.262, -11.107], [-0.111, 2.695, -10.904], [1.182, 5.098, -10.454], [-4.657, 5.172, -10.29], [-2.9, 2.644, -10.165], [-1.391, 3.756, -9.004], [-1.28, 1.354, -8.948], [1.355, 3.695, -8.942], [-3.336, 6.314, -8.862], [-1.732, 6.288, -8.869], [-5.797, 3.782, -8.84], [-4.175, 3.783, -8.723], [1.262, 5.033, -8.098], [-1.338, 5.003, -8.096], [-1.28, 2.532, -8.066], [-6.237, 5.033, -8.026], [-6.19, 2.52, -8.029], [-3.861, 2.497, -7.959], [-3.787, 5.032, -7.953], [-0.023, 5.033, -7.204], [-7.522, 2.532, -7.194], [0.011, 2.517, -7.164], [-2.542, 2.498, -7.127], [-2.535, 4.977, -7.099], [-5.026, 5.095, -7.065], [-5.047, 2.506, -7.02], [-0.002, 3.779, -6.278], [-2.531, 1.237, -6.263], [0.006, 1.263, -6.272], [-5.032, 6.328, -6.226], [-2.53, 3.748, -6.222], [-2.521, 6.269, -6.197], [-5.033, 3.789, -6.187], [-1.261, 1.247, -5.371], [1.251, 3.797, -5.356], [-1.259, 3.763, -5.357], [-6.299, 3.784, -5.338], [-1.259, 6.272, -5.335], [-3.779, 6.299, -5.323], [-3.776, 3.771, -5.316], [-1.256, 2.508, -4.467], [1.252, 2.525, -4.456], [1.257, 5.037, -4.458], [-1.253, 5.021, -4.451], [-3.774, 2.506, -4.444], [-6.296, 2.523, -4.442], [-3.777, 5.034, -4.44], [0.0, 0.0, -3.561], [0.0, 2.518, -3.561], [-5.036, 2.518, -3.561], [-5.036, 5.036, -3.561], [0.0, 5.036, -3.561], [-2.518, 2.518, -3.561], [-2.518, 5.036, -3.561], [0.0, 1.259, -2.67], [0.0, 3.777, -2.67], [-5.036, 3.777, -2.67], [-5.036, 6.294, -2.67], [-2.518, 1.259, -2.67], [-2.518, 3.777, -2.67], [-2.518, 6.294, -2.67], [-3.777, 6.294, -1.78], [-6.294, 3.777, -1.78], [-3.777, 1.259, -1.78], [-3.777, 3.777, -1.78], [1.259, 3.777, -1.78], [-1.259, 1.259, -1.78], [-1.259, 3.777, -1.78], [-6.294, 2.518, -0.89], [1.259, 2.518, -0.89], [-3.777, 2.518, -0.89], [-3.777, 5.036, -0.89], [1.259, 5.036, -0.89], [-1.259, 2.518, -0.89], [-1.259, 5.036, -0.89], [-2.518, 5.036, 0.0], [-5.036, 2.518, 0.0], [0.0, 5.036, 0.0], [-2.518, 2.518, 0.0], [-5.036, 5.036, 0.0], [0.0, 0.0, 0.0], [0.0, 2.518, 0.0], [-2.518, 6.294, 0.89], [-5.036, 3.777, 0.89], [-2.518, 1.259, 0.89], [-2.518, 3.777, 0.89], [-5.036, 6.294, 0.89], [0.0, 1.259, 0.89], [0.0, 3.777, 0.89], [-1.259, 3.777, 1.78], [-3.777, 1.259, 1.78], [1.259, 3.777, 1.78], [-1.259, 1.259, 1.78], [-3.777, 3.777, 1.78], [-3.777, 6.294, 1.78], [-6.294, 3.777, 1.78], [-1.259, 5.036, 2.67], [-3.777, 2.518, 2.67], [1.259, 5.036, 2.67], [-1.259, 2.518, 2.67], [-3.777, 5.036, 2.67], [-6.294, 2.518, 2.67], [1.259, 2.518, 2.67], [0.0, 2.518, 3.561], [0.0, 5.036, 3.561], [-5.036, 5.036, 3.561], [0.0, 0.0, 3.561], [-2.518, 2.518, 3.561], [-2.518, 5.036, 3.561], [-5.036, 2.518, 3.561], [-5.036, 6.293, 4.438], [-0.001, 1.263, 4.447], [0.007, 3.784, 4.452], [-5.04, 3.772, 4.453], [-2.522, 6.29, 4.454], [-2.52, 3.766, 4.458], [-2.519, 1.27, 4.454], [-3.795, 6.263, 5.333], [1.276, 3.805, 5.333], [-3.782, 3.753, 5.351], [-6.298, 3.776, 5.335], [-1.258, 1.284, 5.342], [-1.252, 3.774, 5.356], [-1.263, 6.293, 5.358], [-6.323, 2.448, 6.218], [-3.801, 4.998, 6.229], [1.282, 2.582, 6.22], [1.278, 5.077, 6.214], [-1.259, 5.036, 6.221], [-1.23, 2.522, 6.266], [-3.804, 2.506, 6.272], [-5.058, 4.943, 7.105], [0.01, 0.097, 7.092], [0.006, 5.037, 7.124], [-2.525, 5.035, 7.136], [-5.105, 2.447, 7.164], [0.069, 2.58, 7.161], [-2.511, 2.509, 7.157], [-5.487, 3.716, 7.9], [0.452, 1.298, 7.906], [-2.542, 3.831, 7.973], [-2.462, 1.185, 8.002], [-2.608, 6.247, 8.06], [0.064, 3.812, 8.039], [1.687, 4.988, 9.16], [-4.209, 4.973, 9.178], [-2.453, 2.539, 9.518], [-1.185, 4.97, 9.794], [-5.462, 2.373, 10.01], [0.393, 2.423, 10.029], [-5.311, 4.336, 10.962], [0.569, 4.338, 10.97], [-3.673, 1.765, 11.041], [-5.058, 6.285, 11.838], [-3.413, 3.764, 11.893], [-1.698, 1.209, 11.905], [-6.341, 3.706, 12.782], [-0.5, 3.703, 12.744], [-2.157, 6.209, 12.801], [-0.271, 5.622, 13.7], [-4.466, 3.115, 13.706], [1.408, 3.124, 13.673], [1.636, 5.053, 14.581], [-2.549, 2.538, 14.592], [-4.237, 5.058, 14.586], [0.357, 2.494, 15.508], [-1.306, 5.012, 15.533], [-5.51, 2.482, 15.53], [-3.605, 1.903, 16.436], [-5.286, 4.431, 16.404], [0.594, 4.436, 16.414], [-1.692, 1.337, 17.345], [-3.39, 3.842, 17.304], [-5.072, 6.371, 17.298]]}}], "run_times": ["structure search with the learned potential PET-MAD, 2 runs (177 to 181 atoms): 658 to 721 s each on 16 vCPUs (Intel Xeon).", "r²SCAN relaxation in our DFT code, 2 runs (177 to 181 atoms): 186 to 314 s each on 16 vCPUs (AMD EPYC).", "r²SCAN single point in our DFT code (177 atoms): 450 s on 16 vCPUs (Intel Xeon).", "r²SCAN single point in our DFT code (181 atoms): 180 s on 16 vCPUs (AMD EPYC)."]}